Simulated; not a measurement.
{"formula": "LiCrSi2O6", "space_group": "P2_1/c", "property": "surface energy and band edges", "of": {"face": "(1 0 0)", "terminations": ["half a plane of O, with O at 0.18 Å, Si at 0.67 Å, Si at 1.59 Å, O at 2.08 Å, 2 O at 2.29 Å and LiCr at 3.37 Å beneath it as cut", "half a plane of O, with LiCr at 1.06 Å, O at 2.11 Å, 2 O at 2.28 Å, Si at 2.85 Å, Si at 3.75 Å, 2 O at 4.32 Å, O at 4.50 Å, LiCr at 5.55 Å, 2 O at 6.63 Å and O at 6.84 Å beneath it as cut"]}, "method": {"name": "r²SCAN+U (U = 1 eV on Cr) on a slab, with HSE06 for the band edges that are marked so", "program": "dft", "known_error": "Magnets with a gap are untested, and on ten faces of other crystals ionisation energies were on average 0.8 eV too low in r²SCAN and 0.4 eV off in HSE06, and up to 1.7 and 1.1 too low. No slab in those tests had a U."}, "notes": ["The slab was started in the crystal's magnetic order, and no other was tried at the face.", "The band edges are the crystal's own, and leave out the face's states in the gap, which either side may hold.", "The moments are sizes, for each element's outermost atoms, however deep those lie. Each is within a sphere whose radius is about 0.4 of its atom's shortest bond, so a change in that bond at the face changes the value by that alone.", "The cut leaves half of one plane on each side, and a face that ends in a whole plane can have very different values.", "The cut breaks 4.4 Cr–O (1.94 Å), 4.4 Li–O (2.06 Å) and 4.4 Si–O (1.65 Å) bonds per nm², besides 8.9 Li–O (2.78 to 2.86 Å) contacts, for the two new faces together.", "The slab's two sides differ, so its energy and stress are their means, and any pair of numbers is in the order of the terminations.", "With a U, the d or f electrons at a face may have several states, and no other was sought.", "The slab is bare and stoichiometric. A learned potential (PET-OMat) chose its cut and starting positions, from which r²SCAN+U relaxed it, with its middle held. A reconstruction may have been missed.", "The remaining notes are on the crystal's structure and ground state.", "In our tests on oxides, the gap in r²SCAN with a U missed measured ones by 0.5 eV on average, and was about as often too wide as too narrow.", "r²SCAN+U can choose the wrong magnetic order, or give one to a crystal that really has none."], "caution": "Some of these results are doubtful; see the notes after them.", "structure": {"cell": {"a": 9.194, "b": 8.604, "c": 5.235, "beta": 102.49}, "sites": [["Li", "4e", 0.2497, 0.008, 0.0176], ["Cr", "4e", 0.2502, 0.6574, 0.0193], ["Si", "4e", 0.05, 0.159, 0.2723], ["Si", "4e", 0.4484, 0.1598, 0.6954], ["O", "4e", 0.1099, 0.2298, 0.0246], ["O", "4e", 0.1177, 0.5119, 0.8083], ["O", "4e", 0.133, 0.6663, 0.2991], ["O", "4e", 0.368, 0.6651, 0.7376], ["O", "4e", 0.3741, 0.5039, 0.2342], ["O", "4e", 0.394, 0.217, 0.3931]], "relaxed_in": "r²SCAN+U (U = 1 eV on Cr)", "starting_structure": "a calculated one from the Materials Project", "slab": {"atoms": 120, "thickness_A": 26.9, "surface_cell": {"a": 5.23, "b": 8.6, "gamma": 90.0}}}, "values": {"mean_surface_energy_J_per_m2": 1.32, "ionisation_energy_eV": [7.43, 7.21], "electron_affinity_eV": [3.72, 3.5], "ionisation_energy_hse06_eV": [8.5, 8.27], "electron_affinity_hse06_eV": [3.19, 2.96], "filled_surface_states_above_valence_top_eV": 1.59, "empty_surface_states_below_conduction_bottom_eV": 0.13, "mean_tensile_surface_stress_averaged_over_directions_N_per_m": 1.8, "outer_atoms_move_out_from_slab_middle_A": [{"O": -0.25}, {"O": -0.11}], "moment_within_spheres_of_topmost_atoms_μB": [{"Cr": 2.39}, {"Cr": 2.27}], "their_moment_within_spheres_in_the_crystal_μB": [{"Cr": 2.39}, {"Cr": 2.39}]}, "ground_state": {"method": "r²SCAN+U", "program": "dft", "energy_above_hull_meV_per_atom": 0, "magnetic_order": "antiferromagnetic"}, "notes_on_the_results": {"notes": ["Relaxing forms new Si–O bonds of 1.66 Å in place of severed ones.", "It moves O atoms by up to 1.6 Å, so the values are of a face that has rearranged, and may no longer end as it was cut.", "The face's states suggest that broken Si–O bonds are left dangling, and a face that rebonds can have a far lower energy and other band edges."]}, "run_times": {"this_property": ["The learned potential PET-OMat, first guess at the structure, which DFT may not use (40 atoms): 16 s on 4 vCPUs (AMD EPYC).", "The learned potential PET-OMat, screening and relaxations of candidate slabs, 4 runs: from 3.3 min (at most 96 atoms, 1 face) to 31 min (at most 200 atoms, 12 faces) on 16 vCPUs (AMD EPYC), summing to 46 min.", "r²SCAN+U relaxation in a fixed cell, 6 runs (8 k-points, spin-polarised, cell with vacuum): from 2.1 min (80 atoms, 6 steps) to 6.5 min (120 atoms, 9 steps) on 16 vCPUs (Intel Xeon), summing to 22 min.", "r²SCAN+U single point, 14 runs (spin-polarised): from 21 s (40 atoms, 32 k-points) to 12 min (120 atoms, 12 k-points, cell with vacuum) on 16 vCPUs, summing to 36 min.", "r²SCAN+U single point with band energies, 5 runs (spin-polarised): from 16 s (40 atoms, 20 k-points, bands at 1 k-point) to 10 min (120 atoms, 12 k-points, bands at 22 k-points, cell with vacuum) on 16 vCPUs (Intel Xeon), summing to 28 min.", "HSE06 single point with band energies (40 atoms, 16 k-points, bands at 4 k-points, spin-polarised): 2.0 min on 16 vCPUs (Intel Xeon).", "HSE06 single point, 3 runs (80 atoms, spin-polarised, cell with vacuum): from 3.5 min to 7.3 min (both of those: 6 k-points) on 16 vCPUs, summing to 17 min.", "Together these used 40 vCPU-hours.", "These runs were for 4 cuts of its faces together."]}}